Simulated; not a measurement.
{"formula": "Ra2MgF6", "space_group": "I4/mmm", "property": "relaxed structure and formation energy", "method": {"name": "r²SCAN", "program": "dft", "known_error": "On oxides and halides in our tests, it missed measured formation enthalpies by 0.07 eV per atom and volumes by 1% on average."}, "notes": ["A learned potential took the relaxation's first steps, and DFT finished it. No distortion of lower symmetry was looked for, except any that an order of spins or orbitals brings, so the crystal may be unstable against one.", "The values with spin–orbit coupling rest on a further run, with no atom moved. All the others leave it out.", "The hull is built from a list of measured and predicted phases of these elements, in the same method. Most of those were relaxed by a learned potential and then loosely by DFT, which in a few left the potential's cell as it was.", "A label such as F1 counts that element's sites, in the structure's order.", "The formation energy is relative to bcc Ra, hcp Mg and F₂ molecules.", "Our list of phases has no other structure of this formula, so none was compared.", "Nearly all the compounds of Ra from which the hull is built are copies of like elements' compounds, so a missing competing phase is likelier than usual.", "Radium has no stable isotope, so this crystal is radioactive.", "The gap of a halide in r²SCAN is typically 25 to 35% too narrow, by our tests."], "values": {"formation_energy_eV_per_atom": -4.008, "energy_above_hull_meV_per_atom": 0, "cohesive_energy_eV_per_atom": 5.11, "band_gap_eV": 7.37, "gap_is_direct": false, "least_direct_gap_eV": 7.39, "density_g_per_cm3": 6.91, "volume_Å3_per_atom": 15.76, "magnetic_order": "none", "formation_energy_with_spin_orbit_eV_per_atom": -4.006, "band_gap_with_spin_orbit_eV": 7.29, "least_direct_gap_with_spin_orbit_eV": 7.29, "dimensions_of_bonding": 3, "is_polar": false, "nearest_neighbours_Å": {"Mg–F": 1.92, "Ra–F": 2.67}, "neighbours": {"Ra": "12 F (4 at 2.67, 4 at 2.96 and 4 at 3.23 Å) [RaF₁₂ cuboctahedron]", "Mg": "6 F (2 at 1.92 and 4 at 2.06 Å) [MgF₆ octahedron]", "F1": "2 Mg at 2.06 Å (180° apart) and 4 Ra at 3.23 Å", "F2": "4 Ra at 2.67 Å", "F3": "1 Mg at 1.92 Å and 4 Ra at 2.96 Å"}, "shortest_distances_of_other_pairs_Å": {"Ra–Mg": 3.83}, "lowest_mixture_of_other_formulas": [{"formula": "Ra6Mg7F26", "space_group": "Immm", "share_of_atoms": 0.619, "formation_energy_eV_per_atom": -3.967, "structure_is_by_analogy": true}, {"formula": "RaF2", "space_group": "Fm-3m", "share_of_atoms": 0.381, "formation_energy_eV_per_atom": -4.072}], "energy_above_that_mixture_meV_per_atom": -1}, "structure": {"cell": {"a": 4.111, "c": 16.788}, "sites": [["Ra", "4e", 0, 0, 0.3517], ["Mg", "2a", 0, 0, 0], ["F", "4c", 0, 0.5, 0], ["F", "4d", 0, 0.5, 0.25], ["F", "4e", 0, 0, 0.1145]], "relaxed_in": "r²SCAN", "before_relaxation": {"source": "a guess, made by putting other elements into another crystal's structure, with its cell estimated from like compounds, by learned potentials and a fit to DFT's volumes", "space_group": "I4/mmm", "cell": {"a": 4.147, "c": 16.921}, "sites": [["Ra", "4e", 0, 0, 0.3519], ["Mg", "2a", 0, 0, 0], ["F", "4c", 0, 0.5, 0], ["F", "4d", 0, 0.5, 0.25], ["F", "4e", 0, 0, 0.1129]]}}, "notes_on_the_results": {"notes": ["Through its 12 F, Ra shares faces with 5 Ra and 4 Mg, edges with 4 Ra, and corners with 8 Ra. Through its 6 F, Mg shares faces with 8 Ra, and corners with 4 Mg (Mg–F–Mg 180°).", "The relaxed crystal is itself among the listed phases, one built by analogy with a form of Ba₂MgF₆.", "No moments survive from a start with parallel spins.", "The band gap is indirect, from a point near k = (0.22, 0.22, 0) to Γ. The least direct gap lies at Γ. Here k is in the reciprocal axes of the conventional cell."]}, "run_times": {"relaxation_and_ground_state": ["The learned potential PET-MAD, first guess at the structure, which DFT may not use (9 atoms): 12 s on 4 vCPUs (Intel Xeon).", "r²SCAN single point, 3 runs (9 atoms): from 5 s (75 k-points) to 19 s (64 k-points, spin-polarised) on 4 vCPUs, summing to 36 s.", "r²SCAN relaxation (9 atoms, 64 k-points, 10 steps): 50 s on 4 vCPUs (AMD EPYC).", "r²SCAN single point with band energies, 2 runs (9 atoms, 64 k-points): 7 s (bands at 10 k-points) and 14 s (bands at 55 k-points) on 4 vCPUs.", "r²SCAN+SOC single point with band energies (9 atoms, 75 k-points, bands at 9 k-points): 31 s on 4 vCPUs (AMD EPYC).", "Together these used 10 vCPU-minutes."]}}